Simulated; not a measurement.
{"formula": "Cu2CoSn3S8", "space_group": "R-3m", "property": "surface energy and work function", "of": {"face": "(1 0 -1 1)", "termination": "half a plane of Sn, with Cu at 0.69 Å beneath it as cut"}, "method": {"name": "r²SCAN on a slab", "program": "dft"}, "notes": ["The cut leaves half of one plane on each side, and a face that ends in a whole plane can have very different values.", "The cut breaks 6.6 Sn–S (2.56 to 2.59 Å) and 4.4 Cu–S (2.31 Å) bonds per nm², for the two new faces together.", "The slab is bare and stoichiometric. A learned potential (PET-OMat) chose its cut and starting positions, from which r²SCAN relaxed it.", "The values leave out spin–orbit coupling.", "The remaining notes are on the crystal's structure and ground state.", "Without a U, r²SCAN can turn an insulating sulfide or selenide with moments into a metal, as r²SCAN did GaV₄S₈ in our tests, though most such metals had no gap in HSE06 either.", "r²SCAN can give a metal moments that are too large, or that the real one lacks, and can choose the wrong order."], "caution": "Some of these results are doubtful; see the notes after them.", "values": {"surface_energy_J_per_m2": null, "work_function_eV": null}, "structure": {"cell": {"a": 7.297, "c": 17.676}, "sites": [["Cu", "6c", 0, 0, 0.3844], ["Co", "3a", 0, 0, 0], ["Sn", "9d", 0.5, 0, 0.5], ["S", "6c", 0, 0, 0.2519], ["S", "18h", 0.1548, 0.8452, 0.0791]], "relaxed_in": "r²SCAN", "starting_structure": "a calculated one from the Materials Project", "slab": {"atoms": 56, "thickness_A": 11.9, "surface_cell": {"a": 7.24, "b": 12.61, "gamma": 90.5}}}, "ground_state": {"method": "r²SCAN", "program": "dft", "energy_above_hull_meV_per_atom": 2, "magnetic_order": "ferromagnetic"}, "notes_on_the_results": {"notes": ["The slab, or the cell that it's set against, may not have kept the crystal's state of spins and orbitals. So its figures are unreliable, and none is given as a value.", "The remaining notes are on the crystal's structure and ground state.", "The Co ions lie on a symmetry axis and, by a rough count from the net moment, may have their d level partly filled. Uniform strains that split it led to no clearly lower state, but no run started from a Jahn–Teller distortion that alternates from ion to ion. So r²SCAN could have missed a gap that needs such a distortion, or an order of the orbitals or charges."], "on_the_method": {"known_error": "None applies, since it gives no value."}}, "run_times": {"this_property": ["The learned potential PET-OMat, first guess at the structure, which DFT may not use (14 atoms): 8 s on 4 vCPUs (AMD EPYC).", "The learned potential PET-OMat, screening and relaxations of candidate slabs, 3 runs (at most 96 atoms): from 77 s (1 face) to 4.8 min (13 faces) on 16 vCPUs, summing to 8.4 min.", "r²SCAN relaxation in a fixed cell, 6 runs (spin-polarised, cell with vacuum): from 89 s (28 atoms, 25 k-points, 9 steps) to 6.7 min (56 atoms, 15 k-points, 17 steps) on 16 vCPUs, summing to 20 min.", "r²SCAN single point, 10 runs: from 32 s (14 atoms, 704 k-points, spin-polarised) to 6.8 min (56 atoms, 32 k-points, spin-polarised, cell with vacuum) on 16 vCPUs, summing to 32 min.", "r²SCAN single point with band energies, 4 runs (cell with vacuum): from 69 s (28 atoms, 64 k-points, bands at 7 k-points, spin-polarised) to 4.7 min (28 atoms, 64 k-points, bands at 16 k-points, spin-polarised) on 16 vCPUs, summing to 12 min.", "Together these used 19 vCPU-hours.", "These runs were for 5 cuts of its faces together."]}}